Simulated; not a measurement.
{"formula": "Cr4O7", "space_group": "P-1", "property": "relaxed structure and formation energy", "method": {"name": "r²SCAN+U (U = 1 eV on Cr)", "program": "dft", "known_error": "On oxides and halides with a U in our tests, it missed measured formation enthalpies by 0.03 eV per atom and volumes by 1% on average. Its competing phases and elements may have used any of our builds. Put on one zero, their energies agreed within 0.13 meV per atom in nine of ten, but about one magnetic run in fifty ended in another state."}, "notes": ["A learned potential took the relaxation's first steps, and DFT finished it. No distortion of lower symmetry was looked for, except any that an order of spins or orbitals brings, so the crystal may be unstable against one.", "The hull is built from a list of measured and predicted phases of these elements, in the same method. Most of those were relaxed by a learned potential and then loosely by DFT, which in a few left the potential's cell as it was.", "The energies of the metals with a U, and of O₂, F₂ and Cl₂, each have a shift that is fitted to measured formation enthalpies.", "A label such as Cr1 counts that element's sites, in the structure's order.", "The formation energy is relative to Cr's fitted energy and O₂'s fitted energy.", "Our list of phases has no other structure of this formula, so none was compared.", "r²SCAN+U can choose the wrong magnetic order, or give one to a crystal that really has none."], "caution": "Some of these results are doubtful; see the notes after them.", "structure": {"cell": {"a": 5.395, "b": 6.699, "c": 6.977, "alpha": 63.97, "beta": 71.7, "gamma": 77.18}, "sites": [["Cr", "2i", 0.179, 0.096, 0.2671], ["Cr", "2i", 0.1853, 0.0907, 0.7677], ["Cr", "2i", 0.2809, 0.6278, 0.5934], ["Cr", "2i", 0.286, 0.635, 0.0844], ["O", "2i", 0.0267, 0.1743, 0.016], ["O", "2i", 0.0818, 0.389, 0.2625], ["O", "2i", 0.1658, 0.7764, 0.3045], ["O", "2i", 0.2085, 0.944, 0.5694], ["O", "2i", 0.3662, 0.3399, 0.5841], ["O", "2i", 0.3969, 0.5279, 0.8508], ["O", "2i", 0.464, 0.8955, 0.8768]], "relaxed_in": "r²SCAN+U (U = 1 eV on Cr)", "before_relaxation": {"source": "a calculated one from the Open Quantum Materials Database", "space_group": "P-1", "cell": {"a": 5.453, "b": 6.758, "c": 7.036, "alpha": 64.19, "beta": 71.85, "gamma": 77.1}, "sites": [["Cr", "2i", 0.1785, 0.0963, 0.268], ["Cr", "2i", 0.1846, 0.0898, 0.768], ["Cr", "2i", 0.2805, 0.628, 0.5918], ["Cr", "2i", 0.2859, 0.6358, 0.0852], ["O", "2i", 0.0259, 0.176, 0.016], ["O", "2i", 0.0828, 0.3903, 0.2661], ["O", "2i", 0.1675, 0.7775, 0.3043], ["O", "2i", 0.2087, 0.9421, 0.5706], ["O", "2i", 0.3656, 0.3404, 0.58], ["O", "2i", 0.3941, 0.5263, 0.8522], ["O", "2i", 0.4643, 0.8954, 0.8794]]}}, "values": {"formation_energy_eV_per_atom": -2.198, "energy_above_hull_meV_per_atom": 15, "band_gap_eV": 0.0, "states_at_fermi_level_per_eV_per_atom": 0.25, "unenhanced_sommerfeld_coefficient_mJ_per_K2_per_mol_of_atoms": 0.58, "density_g_per_cm3": 4.96, "volume_Å3_per_atom": 9.73, "magnetic_order": "ferromagnetic", "kind_of_order_is_decided_in_this_method": true, "net_moment_μB_per_formula_unit": 10.0, "dimensions_of_bonding": 3, "is_polar": false, "nearest_neighbours_Å": {"Cr–O": 1.86}, "neighbours": {"Cr1 and Cr2": "6 O at 1.86 to 2.06 Å [CrO₆ octahedron, uneven bonds, angles 79 to 103°]", "Cr3 and Cr4": "6 O at 1.88 to 2.05 Å [CrO₆ octahedron, angles 81 to 101°]", "O1 and O4": "4 Cr at 1.94 to 2.06 Å", "O2, O5, O6 and O7": "3 Cr at 1.86 to 1.94 Å", "O3": "4 Cr at 2.01 to 2.06 Å"}, "shortest_distances_of_other_pairs_Å": {"Cr–Cr": 2.67}, "lowest_mixture_of_other_formulas": [{"formula": "CrO2", "space_group": "P4_2/mnm", "share_of_atoms": 0.545, "formation_energy_eV_per_atom": -2.077, "structure_is_from": "the Materials Project"}, {"formula": "Cr2O3", "space_group": "R-3c", "share_of_atoms": 0.455, "formation_energy_eV_per_atom": -2.375, "structure_is_from": "the Materials Project"}], "energy_above_that_mixture_meV_per_atom": 15}, "notes_on_the_results": {"notes": ["The states at the Fermi level are averaged over about 0.1 eV. Its bands overlap so little that this average may be what gives it most of them, so they and the Sommerfeld coefficient are only rough.", "Through their 6 O, Cr1 and Cr2 each share a face with 1 Cr, edges with 3 Cr, and corners with 7 Cr (Cr–O–Cr 125 to 136°). Through their 6 O, Cr3 and Cr4 each share edges with 3 Cr, and corners with 8 Cr (Cr–O–Cr 120 to 136°).", "The relaxed crystal is itself among the listed phases, one built by analogy with a form of V₄O₇.", "Occupations of the d shells' natural orbitals, out of 1 for each spin, with U = 1 eV on Cr: Cr1, majority 0.97, 0.92, 0.88, 0.35 × 2 and minority 0.25 × 2, 0.11, 0.10, 0.09; Cr2, majority 0.97, 0.94, 0.81, 0.36, 0.35 and minority 0.26, 0.25, 0.12, 0.10 × 2; Cr3, majority 0.97, 0.91, 0.76, 0.39, 0.36 and minority 0.27, 0.26, 0.12, 0.11, 0.09; Cr4, majority 0.98, 0.94, 0.75, 0.39, 0.35 and minority 0.27, 0.26, 0.12, 0.11, 0.09.", "The electrons with a U may settle in several states, and this is the lowest that a search found in this cell.", "It has no gap, as the valence and conduction bands overlap, by at least 0.16 eV.", "The crystal comes out as a metal with its U, which suits insulators: a U favours moments, and an order of charges or orbitals that would open a gap can be missed."]}, "run_times": {"relaxation_and_ground_state": ["The learned potential PET-OMat, first guess at the structure, which DFT may not use (22 atoms): 10 s on 4 vCPUs (AMD EPYC).", "r²SCAN+U single point, 75 runs: from 7 s (22 atoms, 36 k-points, spin-polarised, light settings) to 1.9 min (22 atoms, 441 k-points, spin-polarised) on 16 vCPUs, summing to 36 min.", "r²SCAN+U search for the lowest filling of the orbitals, 2 runs (22 atoms, 12 k-points, spin-polarised, light settings): 19 to 34 s each on 4 vCPUs (AMD EPYC).", "r²SCAN+U relaxation, 7 runs (spin-polarised): from 38 s (22 atoms, 96 k-points, 8 steps) to 2.1 min (44 atoms, 105 k-points, 11 steps) on 16 vCPUs (AMD EPYC), summing to 11 min.", "r²SCAN+U single point with band energies, 5 runs (22 atoms, 441 k-points, spin-polarised): from 56 s (bands at 22 k-points) to 92 s (bands at 267 k-points) on 16 vCPUs (AMD EPYC), summing to 5.8 min.", "Together these used 14 vCPU-hours."]}}